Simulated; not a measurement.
{"formula": "YNiSi3", "space_group": "Cmmm", "property": "sound speeds, the Debye temperature, and rough estimates of the thermal conductivity", "method": {"name": "Christoffel's equation for sound, starting from the crystal as relaxed in r²SCAN", "program": "VASP 6.6.1", "run_in": "r²SCAN", "by_quantity": ["Debye temperature, longitudinal speed of sound, transverse speed of sound: r²SCAN, from the elastic constants"], "in_general": "The elastic constants, from strained cells in the ground state's own method, give the speeds and the Debye temperature. Cahill's model gives the conductivity of a glass, and Slack's formula a rough one for the crystal, with no scattering calculated and the anharmonicity guessed from Poisson's ratio. In our test on 51 measured crystals, with r²SCAN's elastic constants, Slack's was typically off by a factor of 2.6, either way. The ground state's own program gives the stresses. Our own scripts fit the elastic constants to them, and apply the published formulas."}, "caution": "Some of these results are doubtful; see the notes after them.", "values": {"longitudinal_sound_speed_of_a_polycrystal_in_km/s": 7.35, "shear_sound_speed_of_a_polycrystal_in_km/s": 4.45, "Debye_mean_of_the_sound_speeds_in_km/s": 4.91, "highest_sound_speed_in_any_direction_in_km/s": 8.26, "lowest_sound_speed_in_any_direction_in_km/s": 4.09, "acoustic_impedance_of_a_polycrystal_in_MRayl": 34.9, "Debye_temperature_from_the_elastic_constants_in_K": 577, "least_lattice_thermal_conductivity_at_300_K_by_Cahill's_model_in_W/(m_K)": 1.15, "lattice_thermal_conductivity_at_300_K_by_Slack's_formula_in_W/(m_K)": null}, "structure": {"cell": {"a": 3.924, "b": 20.924, "c": 3.956}, "sites": [["Y", "4i", 0, 0.1689, 0], ["Ni", "4j", 0, 0.3903, 0.5], ["Si", "4i", 0, 0.4438, 0], ["Si", "4j", 0, 0.0562, 0.5], ["Si", "4j", 0, 0.2823, 0.5]], "relaxed_in": "r²SCAN", "starting_structure": "a calculated one from the Materials Project"}, "notes_on_the_results": {"notes": ["Sound, from the elastic constants by VASP's r²SCAN: in a polycrystal 7.35 km/s lengthwise and 4.45 in shear, from a bulk modulus of 131 GPa, a shear modulus of 94.0 GPa and a density of 4.74 g/cm³. Its acoustic impedance is 34.9 MRayl.", "The three waves' speeds in km/s are 7.29, 4.66 and 4.09 along a; 8.26, 4.66 and 4.36 along b; 6.93, 4.36 and 4.09 along c. Over all directions they range from 4.09 to 8.26.", "Debye temperature: 577 K, from a mean speed of 4.91 km/s, which is over the single crystal's directions and weights the slowest waves most.", "Cahill's model gives 1.15 W/(m K) at 300 K for the conductivity that its lattice would have as a glass, which is roughly the least that it could have.", "In r²SCAN it is a metal, whose electrons carry and scatter heat, so Slack's estimate is left out.", "A strain moves atoms by up to 0.09 Å, so a constant may depend on the strain's size."]}, "run_times": {"this_calculation": ["The learned potential PET-OMat, finite-difference Hessian to precondition DFT's relaxation, 7 runs (10 atoms): 9 to 11 s each on 4 vCPUs (Intel Xeon), summing to 68 s.", "VASP, r²SCAN relaxation in a fixed cell for the elastic constants, 7 runs (10 atoms, 15×15×15 k-mesh): from 69 min (3 steps) to 1.9 h (5 steps) on 32 vCPUs (AMD EPYC), summing to 11 h.", "VASP, r²SCAN single point for the elastic constants (10 atoms, 15×15×15 k-mesh): 26 min on 16 vCPUs (AMD EPYC).", "Together these used 351 vCPU-hours."]}}